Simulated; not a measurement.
{"formula": "YPd2GeSi", "space_group": "I4mm", "property": "electric field gradients and quadrupole couplings", "method": {"name": "r²SCAN", "program": "our DFT code", "known_error": "In our tests on 74 crystals, 83 quadrupole couplings of various elements lay typically 10% from the measured ones, and within 25% four times in five, though small ones can be far off."}, "notes": ["The gradients are for atoms at rest. Vzz is the tensor's principal value of largest size. A coupling is the size of eQVzz/h, for the isotope's tabulated quadrupole moment Q (Stone, IAEA, INDC(NDS)-0833, 2021).", "The gradient at Pd is what is left of large parts that cancel. In our repeats of gradients over 0.3 × 10²¹ V/m² that passed our other checks, our DFT code's and VASP's sizes differed by over a quarter at 3 of 36 sites of Pd and 12 of 55 of Pt."], "caution": "Some of these results are doubtful; see the notes after them.", "values": {"sites": {"Y": {"Vzz_1e21_V_per_m2": -0.18, "asymmetry": 0.0}, "Pd": {"Vzz_1e21_V_per_m2": 1.56, "asymmetry": 0.44, "isotope": "105Pd", "quadrupole_coupling_size_MHz": 24.9, "highest_NQR_line_MHz": 7.22}, "Ge": {"Vzz_1e21_V_per_m2": 2.57, "asymmetry": 0.0, "Vzz_axis": "along c (towards a neighbouring Si)", "isotope": "73Ge", "quadrupole_coupling_size_MHz": 12.2, "highest_NQR_line_MHz": 2.03}, "Si": {"Vzz_1e21_V_per_m2": 1.57, "asymmetry": 0.0}}}, "structure": {"cell": {"a": 4.177, "c": 10.056}, "sites": [["Y", "2a", 0, 0, 0], ["Pd", "4b", 0, 0.5, 0.2444], ["Ge", "2a", 0, 0, 0.3863], ["Si", "2a", 0, 0, 0.6222]], "relaxed_in": "r²SCAN", "starting_structure": "a calculated one from the Open Quantum Materials Database"}, "ground_state": {"method": "r²SCAN", "program": "our DFT code", "energy_above_hull_meV_per_atom": 0, "magnetic_order": "none"}, "notes_on_the_results": {"notes": ["By Löwdin's projections, Ge's p orbital along the axis of Vzz holds 0.93 electrons, and the two across it 1.09 each on average. These counts move charge from anions to cations, so they compare only between sites with like neighbours, and to about 0.03 electron. In our tests an imbalance of under 0.2 electron followed the gradient poorly.", "At Y, Pd and Si, a coarser mesh of k-points may change the gradient by up to a quarter, or by 0.04 × 10²¹ V/m² where it is small."]}, "run_times": {"this_property": ["Our DFT code, r²SCAN single point with electric field gradients, 2 runs (5 atoms): 20 s (2,025 k-points) and 35 s (4,608 k-points) on 4 vCPUs (AMD EPYC).", "Our DFT code, r²SCAN single point (5 atoms, 972 k-points): 14 s on 4 vCPUs (AMD EPYC).", "Together these used 4.6 vCPU-minutes."]}}